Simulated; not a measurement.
{"material": "amorphous SiO₂/largely crystalline HfO₂ with an oxide layer of 75% Mg and 25% Ba", "family": "dipole layers between amorphous silica and largely crystalline hafnia", "design": {"dopant": "Mg", "codopant": "Ba", "share": 25}, "added_cations_1e14_per_cm2": {"Ba": 1.81, "Mg": 5.44}, "method": "Learned potentials made this structure. NEP89 quenched the two films, and PET-MAD relaxed them, and then, with every mass set to 25 u, melted the middle of the stack at 5000 K, held it at 3200 K for 4.5 ps, cooled it to 1400 K in 9 ps and then to 100 K, and relaxed it. r²SCAN at 500 eV (PAW, Γ point, dipole correction) then relaxed it for up to 12 steps, towards 0.12 eV/Å. Atoms tagged 0 stayed where the potentials put them, and those tagged 2 moved as one body. The undoped stacks' and crystalline oxides' values were calculated beforehand in the DFT code, with the same PAW files. A threshold shift is the vacuum step of a blank, which is the same stack with a layer of HfO₂, less this stack's.", "check_against_measurements": "This method missed its check: for six elements, differences between mean shifts were 0.32 V off, where 0.25 was allowed and predicting no change gives 0.44. That supports a large change's direction, and not its size. The other quantities are unchecked. No measured shift was compared for Ba.", "limits": "There is no silicon channel, gate metal or fixed charge, and the layer was put at the interface by hand. The potentials have no explicit long-range electrostatics. PET-MAD's energies favour large dipoles more than r²SCAN's do, so it probably exaggerates differences between layers. The slab's free faces can set its gap. The melt's height is fixed by an assumed volume for each oxide, which the added thickness mostly repeats.", "note": "This is one small glass. Its step scatters from glass to glass by 0.6 to 1.2 V, depending on the layer, so only the mean of many is a prediction. A state's shares are as the DFT code divides it among the atoms, and another division would give other shares.", "zero_of_the_shifts": "The blank only adds HfO₂ to HfO₂, which should shift nothing, yet its vacuum step lies 0.26 ± 0.05 V from that of the stack with no layer, for an unknown cause. So the zero of these shifts is unsure by about that much, and those from the blank were mostly more negative than the measured ones.", "threshold_shift_of_all_cells_V": {"mean": -0.705, "standard_error": 0.079, "cells": 128, "mean_from_the_stack_with_no_layer": -0.441}, "r2SCAN": {"vacuum_step_hafnia_less_silica_eV": 0.577, "slab_gap_eV": 3.212, "highest_filled_state_shares": {"O": 0.96, "Si": 0.0, "Hf": 0.04, "Ba": 0.0, "Mg": 0.0}, "lowest_empty_state_shares": {"O": 0.66, "Si": 0.24, "Hf": 0.01, "Ba": 0.02, "Mg": 0.08}, "threshold_shift_V": -1.344, "largest_force_left_eV_per_angstrom": 0.118, "dopants": {"Ba": {"effective_coordination_number": 4.34, "oxygen_bond_angstrom": 2.612, "share_of_its_oxygens_on_Si": 0.44, "share_of_its_oxygens_on_Hf": 0.78}, "Mg": {"effective_coordination_number": 4.57, "oxygen_bond_angstrom": 2.046, "share_of_its_oxygens_on_Si": 0.43, "share_of_its_oxygens_on_Hf": 0.57}}, "Si_O_Si_bridges": 43, "oxygens_on_one_Si": 10, "O_O_bonds": 0}, "structure_from_the_learned_potentials": {"cell_angstrom": [10.5, 10.5, 29.0], "elements": "O Si Si O O Si Si O O Si O O O O O O Si Si O O O O O Si O O O O O Si O O Si Si Si O O O O O Si O Si O O Si O Si O O O O O O Si Si Si O Si O Si O O O O O Si Si Si O O O O O Hf O O O O O Hf O Hf O Hf O O O O Hf O O O O O Hf O Hf Hf O Hf O O Hf Hf O O O O Hf O O Hf O O Hf Hf O Hf Hf O Hf Hf O O O Hf O O O O Hf O Hf O O Hf Hf O O O O O O O O O Ba Mg Ba Mg O Mg O Mg O Mg O O Mg", "tags": "1000100101101101111100110000111110100111001011001001100111001011001001112222122121212212112222211222212112121122122112121111112121122112221111111111111111111111", "positions_angstrom": [[1.516, 3.088, 10.844], [0.858, 0.258, 6.764], [0.683, 7.931, 6.416], [0.767, 7.976, 8.046], [10.275, 3.061, 12.939], [5.648, 7.048, 6.67], [1.409, 3.101, 6.829], [4.586, 5.482, 12.366], [6.904, 7.275, 5.618], [2.871, 6.709, 16.628], [0.032, 9.829, 12.517], [8.52, 2.298, 8.291], [4.616, 2.111, 12.32], [4.796, 10.29, 11.201], [2.857, 6.079, 8.135], [2.669, 9.754, 13.03], [2.898, 5.667, 12.36], [4.836, 1.41, 10.902], [9.499, 7.504, 11.416], [1.497, 8.657, 10.582], [10.346, 3.455, 6.57], [1.143, 9.414, 5.882], [2.181, 4.339, 12.989], [10.338, 8.863, 11.25], [4.306, 6.373, 6.014], [8.108, 4.556, 7.07], [7.948, 8.412, 7.703], [8.141, 2.042, 5.818], [7.313, 9.697, 12.282], [7.558, 2.544, 9.654], [9.188, 4.974, 11.719], [2.465, 5.842, 10.774], [5.466, 6.465, 11.403], [8.178, 8.204, 6.082], [6.148, 9.362, 11.295], [1.36, 10.481, 8.286], [1.685, 6.778, 5.888], [3.516, 1.533, 9.924], [6.568, 9.188, 9.733], [0.852, 0.057, 14.86], [8.206, 0.493, 6.372], [6.148, 6.028, 7.818], [8.793, 3.498, 12.332], [6.993, 0.261, 7.466], [2.702, 7.126, 12.951], [1.314, 0.045, 13.354], [1.627, 2.932, 8.416], [8.802, 3.104, 6.895], [9.952, 9.561, 9.841], [5.395, 8.51, 7.4], [6.852, 3.969, 9.321], [8.495, 2.591, 10.978], [4.845, 6.324, 9.921], [9.749, 0.4, 6.886], [2.838, 5.842, 6.542], [2.595, 2.832, 9.678], [8.559, 6.229, 10.967], [7.045, 6.337, 11.591], [6.639, 9.308, 8.135], [1.596, 1.596, 6.196], [1.308, 3.052, 12.43], [2.412, 4.269, 6.256], [5.183, 8.039, 11.753], [6.245, 1.634, 10.067], [9.667, 7.594, 5.892], [8.064, 9.692, 5.377], [3.467, 5.559, 9.525], [0.899, 9.18, 9.137], [7.376, 5.182, 8.387], [8.391, 6.052, 9.359], [1.802, 1.566, 12.885], [3.73, 3.981, 9.5], [4.613, 6.646, 21.812], [4.283, 8.396, 23.623], [3.135, 10.146, 23.197], [7.092, 4.896, 23.576], [10.3, 1.252, 17.566], [9.536, 8.399, 23.62], [7.135, 10.15, 21.617], [0.397, 1.397, 19.972], [0.471, 1.396, 22.09], [7.292, 4.067, 16.418], [5.728, 4.896, 22.098], [7.771, 9.32, 15.755], [3.138, 3.146, 23.194], [1.84, 4.902, 23.573], [3.19, 5.349, 15.797], [7.141, 6.64, 21.615], [5.677, 4.718, 19.942], [8.652, 0.176, 17.02], [4.611, 3.146, 21.804], [4.609, 10.149, 21.812], [9.862, 6.65, 21.807], [1.838, 1.396, 23.563], [9.536, 4.902, 23.623], [4.263, 10.183, 19.352], [4.2, 7.059, 17.489], [8.391, 6.647, 23.2], [5.726, 1.398, 22.102], [9.534, 1.392, 23.618], [8.389, 3.147, 23.205], [3.784, 10.278, 15.387], [1.885, 3.15, 21.61], [6.937, 3.31, 18.128], [4.149, 1.532, 14.272], [7.141, 3.147, 21.619], [1.588, 6.39, 17.562], [9.861, 3.15, 21.815], [6.9, 6.909, 18.571], [0.475, 10.114, 19.01], [9.855, 10.146, 21.802], [7.094, 8.396, 23.569], [3.877, 3.453, 19.7], [1.885, 10.144, 21.61], [1.89, 6.646, 21.61], [0.17, 3.034, 18.663], [8.362, 7.612, 19.589], [4.28, 1.401, 23.623], [2.944, 3.487, 16.626], [3.138, 6.645, 23.198], [2.372, 2.874, 18.561], [5.668, 9.599, 15.875], [5.0, 6.559, 19.235], [2.298, 7.94, 15.759], [4.822, 1.524, 19.919], [5.023, 8.399, 20.047], [0.476, 4.9, 22.096], [6.092, 0.719, 14.606], [1.842, 8.398, 23.567], [3.205, 5.491, 19.564], [0.532, 4.7, 19.985], [8.389, 10.146, 23.199], [7.092, 1.401, 23.578], [1.259, 6.419, 19.49], [0.601, 8.334, 20.009], [4.282, 4.892, 23.617], [0.475, 8.4, 22.092], [5.724, 8.398, 22.098], [4.722, 3.565, 17.874], [8.726, 9.438, 18.846], [0.15, 9.338, 17.164], [5.323, 9.886, 17.793], [8.747, 3.469, 18.817], [2.459, 10.105, 18.456], [4.79, 3.059, 15.235], [8.859, 1.246, 15.212], [9.7, 6.606, 18.708], [9.916, 7.151, 16.269], [3.425, 8.428, 14.301], [5.813, 5.452, 14.946], [1.988, 9.844, 16.372], [7.187, 1.47, 17.414], [0.306, 1.911, 15.647], [0.769, 3.604, 16.759], [3.216, 8.652, 11.592], [7.678, 3.441, 13.45], [7.901, 10.445, 13.992], [2.432, 2.079, 15.382], [5.226, 7.988, 14.882], [7.212, 2.47, 15.172]]}, "structure_after_r2SCAN": {"cell_angstrom": [10.5, 10.5, 29.0], "elements": "O Si Si O O Si Si O O Si O O O O O O Si Si O O O O O Si O O O O O Si O O Si Si Si O O O O O Si O Si O O Si O Si O O O O O O Si Si Si O Si O Si O O O O O Si Si Si O O O O O Hf O O O O O Hf O Hf O Hf O O O O Hf O O O O O Hf O Hf Hf O Hf O O Hf Hf O O O O Hf O O Hf O O Hf Hf O Hf Hf O Hf Hf O O O Hf O O O O Hf O Hf O O Hf Hf O O O O O O O O O Ba Mg Ba Mg O Mg O Mg O Mg O O Mg", "tags": "1000100101101101111100110000111110100111001011001001100111001011001001112222122121212212112222211222212112121122122112121111112121122112221111111111111111111111", "positions_angstrom": [[1.56, 3.098, 10.842], [0.858, 0.258, 6.764], [0.683, 7.931, 6.416], [0.767, 7.976, 8.046], [10.303, 3.099, 12.896], [5.648, 7.048, 6.67], [1.409, 3.101, 6.829], [4.602, 5.502, 12.362], [6.904, 7.275, 5.618], [2.96, 6.757, 16.625], [0.068, 9.873, 12.49], [8.52, 2.298, 8.291], [4.611, 2.142, 12.29], [4.814, 10.301, 11.186], [2.857, 6.079, 8.135], [2.689, 9.782, 12.999], [2.922, 5.696, 12.377], [4.843, 1.42, 10.896], [9.512, 7.525, 11.413], [1.506, 8.662, 10.569], [10.346, 3.455, 6.57], [1.143, 9.414, 5.882], [2.195, 4.369, 12.989], [10.346, 8.893, 11.252], [4.306, 6.373, 6.014], [8.108, 4.556, 7.07], [7.948, 8.412, 7.703], [8.141, 2.042, 5.818], [7.352, 9.729, 12.261], [7.563, 2.549, 9.666], [9.219, 4.998, 11.683], [2.47, 5.845, 10.784], [5.479, 6.487, 11.408], [8.178, 8.204, 6.082], [6.168, 9.382, 11.299], [1.36, 10.481, 8.286], [1.685, 6.778, 5.888], [3.544, 1.537, 9.882], [6.573, 9.187, 9.726], [0.898, 0.075, 14.86], [8.206, 0.493, 6.372], [6.148, 6.028, 7.818], [8.821, 3.528, 12.321], [6.993, 0.261, 7.466], [2.727, 7.163, 12.946], [1.35, 0.078, 13.36], [1.627, 2.932, 8.416], [8.802, 3.104, 6.895], [9.952, 9.563, 9.829], [5.395, 8.51, 7.4], [6.852, 3.969, 9.321], [8.511, 2.613, 10.97], [4.84, 6.353, 9.925], [9.749, 0.4, 6.886], [2.838, 5.842, 6.542], [2.62, 2.838, 9.669], [8.576, 6.248, 10.946], [7.062, 6.357, 11.546], [6.639, 9.308, 8.135], [1.596, 1.596, 6.196], [1.341, 3.076, 12.431], [2.412, 4.269, 6.256], [5.21, 8.06, 11.754], [6.259, 1.631, 10.056], [9.667, 7.594, 5.892], [8.064, 9.692, 5.377], [3.468, 5.574, 9.54], [0.899, 9.18, 9.137], [7.376, 5.182, 8.387], [8.403, 6.06, 9.333], [1.823, 1.6, 12.893], [3.744, 3.997, 9.475], [4.71, 6.737, 21.807], [4.38, 8.487, 23.618], [3.232, 10.237, 23.192], [7.189, 4.987, 23.572], [10.35, 1.321, 17.583], [9.633, 8.49, 23.615], [7.232, 10.241, 21.612], [0.475, 1.486, 19.969], [0.568, 1.488, 22.086], [7.339, 4.093, 16.431], [5.824, 4.987, 22.093], [7.814, 9.37, 15.747], [3.234, 3.237, 23.19], [1.937, 4.993, 23.568], [3.204, 5.403, 15.758], [7.238, 6.731, 21.61], [5.771, 4.792, 19.929], [8.726, 0.198, 17.032], [4.708, 3.237, 21.799], [4.706, 10.24, 21.807], [9.959, 6.741, 21.802], [1.935, 1.488, 23.558], [9.632, 4.993, 23.618], [4.324, 10.272, 19.365], [4.333, 7.06, 17.435], [8.488, 6.738, 23.195], [5.823, 1.49, 22.097], [9.63, 1.483, 23.614], [8.486, 3.238, 23.2], [3.84, 10.323, 15.359], [1.982, 3.241, 21.606], [6.991, 3.341, 18.15], [4.195, 1.592, 14.296], [7.238, 3.238, 21.614], [1.706, 6.456, 17.59], [9.958, 3.242, 21.81], [7.0, 7.018, 18.614], [0.537, 10.195, 19.017], [9.952, 10.238, 21.797], [7.191, 8.487, 23.564], [3.952, 3.545, 19.701], [1.982, 10.235, 21.605], [1.987, 6.737, 21.605], [0.222, 3.114, 18.687], [8.483, 7.677, 19.621], [4.377, 1.492, 23.618], [2.967, 3.547, 16.641], [3.234, 6.736, 23.193], [2.435, 2.961, 18.57], [5.724, 9.658, 15.877], [5.092, 6.634, 19.232], [2.38, 7.998, 15.772], [4.929, 1.621, 19.887], [5.037, 8.475, 20.034], [0.573, 4.992, 22.091], [6.136, 0.784, 14.593], [1.939, 8.49, 23.562], [3.302, 5.579, 19.578], [0.617, 4.782, 19.969], [8.486, 10.237, 23.194], [7.188, 1.492, 23.573], [1.351, 6.502, 19.512], [0.683, 8.419, 20.01], [4.379, 4.983, 23.613], [0.572, 8.491, 22.087], [5.82, 8.489, 22.094], [4.772, 3.676, 17.858], [8.802, 9.513, 18.863], [0.212, 9.405, 17.162], [5.344, 9.958, 17.783], [8.8, 3.555, 18.817], [2.523, 10.174, 18.462], [4.815, 3.13, 15.219], [8.924, 1.285, 15.195], [9.805, 6.693, 18.698], [10.071, 7.165, 16.26], [3.484, 8.498, 14.308], [5.822, 5.514, 15.059], [2.059, 9.904, 16.4], [7.27, 1.506, 17.423], [0.352, 1.946, 15.69], [0.817, 3.677, 16.757], [3.235, 8.667, 11.59], [7.713, 3.509, 13.437], [7.924, 10.491, 14.009], [2.477, 2.088, 15.426], [5.296, 8.063, 14.836], [7.3, 2.514, 15.194]]}, "run_times": ["melt and quench of 2 cells with the learned potential PET-MAD, 64 runs (160 atoms): 1,922 to 4,741 s each on 4 vCPUs (AMD EPYC, Intel Xeon).", "r²SCAN relaxation, 128 runs (160 atoms): 96 to 1,049 s each on 16 vCPUs (AMD EPYC, Intel Xeon).", "HSE06 single point, 4 runs (160 atoms): 416 to 700 s each on 16 vCPUs (AMD EPYC, Intel Xeon)."]}